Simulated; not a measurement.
{"formula": "Cu2HgGeSe2S2", "space_group": "C2", "property": "point defect", "of": {"defect": "F on Se's site"}, "method": {"name": "HSE06 supercell at one k-point, with the atoms held where r²SCAN left them after a search in PBEsol, and corrected for its size", "program": "VASP 6.6.1, with our DFT code for the band gap and the permittivities, and pydefect 0.10.1 for the correction", "known_error": "Twenty donors' levels were 0.13 eV from measured ones on average, but the eight deeper than 0.1 eV were 0.3 off and the worst 1.2; those tests had no host whose gap r²SCAN closes."}, "notes": ["Charges from +1 to −3 were calculated, in a supercell of 48 atoms whose images lie 10.4 Å apart. There, at one mean-value k-point, away from Γ, VASP relaxed 19 defect structures with PBEsol, and then, with r²SCAN, the best at each charge that the defect held. A relaxation stops, often at its first step in the second functional, once it is predicted to gain under 4 meV more in the first or 8 meV in the second, and that gain is counted. One that runs out of steps may have up to 50 meV left. The size correction (after Kumagai and Oba) uses a static permittivity of 13.8 to 16.2 by axis, from our DFT code's perturbation theory with r²SCAN. That functional gives this crystal a direct gap of only 0.06 eV, so the permittivity is a rough one, from a coarse k-mesh that avoids the points of high symmetry.", "A shallow level's depth isn't the hybrid's own, since the model takes its mass and permittivity from the study in r²SCAN.", "The remaining notes are on the crystal's structure and ground state.", "The ground state's two gaps alone don't show whether spin–orbit coupling has inverted the bands.", "r²SCAN puts Cu's and Ag's filled d levels too high, so such a compound's gap is typically 0.6 to 1.1 eV too narrow, and can close."], "caution": "Some of these results are doubtful; see the notes after them.", "values": {"host_band_gap_eV": 0.76, "stable_charges": [1, 0], "transition_levels": [{"charges": "+1/0", "above_valence_band_eV": 0.76, "below_conduction_band_eV": 0.0, "kind": "shallow donor"}]}, "structure": {"cell": {"a": 12.11, "b": 5.64, "c": 5.656, "beta": 117.1}, "sites": [["Cu", "4c", 0.2505, 0, 0.2803], ["Hg", "2a", 0, 0.5024, 0], ["Ge", "2b", 0, 0.0176, 0.5], ["Se", "4c", 0.1398, 0.7805, 0.8652], ["S", "4c", 0.1323, 0.234, 0.4036]], "relaxed_in": "r²SCAN", "starting_structure": "a calculated one from the Open Quantum Materials Database"}, "ground_state": {"method": "r²SCAN", "program": "our DFT code", "energy_above_hull_meV_per_atom": 19, "magnetic_order": "none"}, "notes_on_the_results": {"notes": ["VASP then ran HSE06 on three of the defect's structures and on the perfect cell, with the atoms held. Those are the states that were stable in r²SCAN or might become so, and the hybrid hasn't tested any other charge. The valence-band top is the perfect cell's highest level, moved by r²SCAN's step from its k-point to the true top, and the gap of 0.8 eV is HSE06's by our DFT code. Spin–orbit coupling is left out, and may narrow that gap by up to a few tenths of an eV.", "As the Fermi level rises through the gap, the defect's charge goes from +1 to 0. (+1/0) is shallow: no deeper state of its electron was found, and a hydrogen-like model with a calculated band mass of 0.087 free-electron masses binds it by under 0.01 eV. No negative state was found to be stable in the gap (though the crossing (+1/−1) lies only 0.35 eV inside the conduction band).", "Counting from the valence-band top, the study from r²SCAN's energies, in the same gap, has (+1/0) shallow, under 0.01 eV from the conduction-band bottom by a hydrogen-like model.", "At a charge of +1, it has 1 Ge at 1.78 Å, where Se had 1 Ge at 2.39 Å, 2 Cu at 2.44 Å and 1 Hg at 2.66 Å (of which 2 Cu are now 3.25 to 3.40 Å away and 1 Hg is now 3.29 Å away), and lies 0.8 Å off the site.", "In HSE06 some of the charge is in a band at a charge of 0, so that state is left out.", "These further numbers aren't settled. A state at a charge of 0 isn't counted, since some of the charge is in a band. If it is counted, then by HSE06's own states, at +1, 0 and −1, (+1/0) lies 0.88 eV inside the conduction band. The energy of so spread an electron depends on the cell. At its one k-point, the perfect crystal's lowest empty level lies 1.09 eV above the conduction-band bottom, and the electron gains up to 0.13 eV by exchange with itself.", "With so narrow a gap in r²SCAN the bands are far from parabolic, so the band mass is rough, and so is a shallow level's depth. Only the nearest neighbours are listed, so longer bonds may be left out."]}, "run_times": {"this_property": ["Our DFT code, r²SCAN single point (8 atoms, 60 k-points): 12 s on 4 vCPUs (AMD EPYC).", "Our DFT code, HSE06 single point with band energies, 2 runs (8 atoms, 5×5×5 k-mesh): 2.3 min (bands at 1 k-point) and 3.5 min (bands at 5 k-points) on 16 vCPUs (AMD EPYC).", "Our DFT code, HSE06 single point (8 atoms, 5×5×5 k-mesh): 1.7 min on 16 vCPUs (AMD EPYC).", "Our DFT code, r²SCAN single point with band energies (8 atoms, 5×5×5 k-mesh, bands at 4 k-points): 12 s on 4 vCPUs (AMD EPYC).", "Our DFT code, r²SCAN DFPT permittivity and Born charges with their ground state (8 atoms, 48 k-points): 2.6 min on 16 vCPUs (AMD EPYC).", "Our DFT code, r²SCAN DFPT Γ-point phonons with their ground state (8 atoms, 48 k-points): 14 min on 16 vCPUs (AMD EPYC).", "pydefect, finite-size charge corrections, 23 runs: 2 to 3 s each on 4 vCPUs (AMD EPYC), summing to 48 s.", "Its runs, timed or not, include those on the perfect crystal, and the semilocal search for the defect's structures."]}}